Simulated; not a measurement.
{"formula": "Rb2Pd3Se4", "space_group": "Fddd", "property": "point defect", "of": {"defect": "O on Se's site"}, "method": {"name": "r²SCAN+rVV10 supercell at one k-point, searched from several starting structures in PBEsol, corrected for its size, and set against HSE06's band edges", "program": "VASP 6.6.1, with our DFT code for the band edges and the permittivity, and pydefect 0.10.1 for the correction"}, "notes": ["Charges from +2 to −2 were calculated, in a supercell of 54 atoms whose images lie 11.0 Å apart. There, at one mean-value k-point, away from Γ, VASP relaxed 15 defect structures with PBEsol, and then, with r²SCAN+rVV10, the best at each charge that the defect held. A relaxation stops, often at its first step in the second functional, once it is predicted to gain under 4 meV more in the first or 8 meV in the second, and that gain is counted. One that runs out of steps may have up to 50 meV left. The size correction (after Kumagai and Oba) uses a static permittivity of 8.7 to 10.7 by axis.", "O₂ is taken as no richer than at 1000 K and 1 bar, and all else is at 0 K.", "An electron that might trap itself beside it wasn't sought. Only the nearest neighbours are listed, so longer bonds may be left out."], "caution": "The crystal's structure or ground state is in some doubt; see the notes after the results.", "structure": {"origin_choice": 2, "cell": {"a": 6.36, "b": 11.051, "c": 26.861}, "sites": [["Rb", "16g", 0.125, 0.125, 0.5502], ["Pd", "8a", 0.125, 0.125, 0.125], ["Pd", "16g", 0.125, 0.125, 0.3746], ["Se", "32h", 0.1217, 0.2914, 0.0637]], "relaxed_in": "r²SCAN+rVV10", "starting_structure": "a calculated one from the Materials Project"}, "values": {"host_band_gap_eV": 1.63, "stable_charges": [0], "transition_levels": [], "formation_energy_with_fermi_level_at_valence_band_top_eV": {"0": 0.94}, "formation_energy_with_fermi_level_in_mid_gap_eV": 0.94, "growth_for_these_energies": {"favours_the_defect": "most", "chemical_potentials_from_elements_at_0_K_eV": {"O": -1.7, "Se": -0.89}, "in_equilibrium_with": ["elemental Pd", "solid Rb₂SeO₃ (structure by analogy)"]}}, "ground_state": {"method": "r²SCAN+rVV10", "program": "our DFT code", "energy_above_hull_meV_per_atom": 0, "magnetic_order": "none"}, "notes_on_the_results": {"notes": ["Aligned by the mean electrostatic potential, HSE06's valence-band top lies 0.32 eV below r²SCAN+rVV10's, and its conduction-band bottom 0.27 eV above r²SCAN+rVV10's, whose gap is 1.04 eV with the supercell's settings. Unless it is said below, a deep level stays put while those edges move, so its depth changes by that edge's shift.", "The defect is neutral at every Fermi level, with no level in the gap.", "At a charge of 0, it has 3 Pd at 2.09 Å, where Se had 3 Pd at 2.47 Å, and lies 0.5 Å off the site.", "The remaining notes are on the crystal's structure and ground state.", "At its size, the gap in r²SCAN+rVV10 is typically 20 to 40% too narrow, by our tests, and can be under half the real one."], "on_the_method": {"known_error": "This sort of defect wasn't checked systematically, but donors' levels deeper than 0.1 eV were 0.4 eV from measured ones on average, and anion vacancies' 0.6 eV; formation energies were 0.5 eV off for Schottky and Frenkel pairs, nearly all in halides, and a like calculation of neutral oxygen vacancies was 0.8 eV off."}}, "run_times": {"this_property": ["Our DFT code, r²SCAN single point, 2 runs (18 atoms): 17 s (20 k-points) and 32 s (96 k-points) on 4 vCPUs (AMD EPYC).", "Our DFT code, r²SCAN single point with band energies, 3 runs (18 atoms, 20 k-points): from 12 s (bands at 34 k-points) to 15 s (bands at 43 k-points) on 16 vCPUs (AMD EPYC), summing to 40 s.", "Our DFT code, HSE06 single point with band energies (18 atoms, 50 k-points, bands at 4 k-points): 5.9 min on 32 vCPUs (AMD EPYC).", "Our DFT code, r²SCAN single point with band energies (18 atoms, 75 k-points, bands at 4 k-points): 14 s on 4 vCPUs (AMD EPYC).", "Our DFT code, r²SCAN DFPT Γ-point phonons, permittivity and Born charges with their ground state (18 atoms, 75 k-points, further k-points of its own for the field's response): 2.0 min on 16 vCPUs (AMD EPYC).", "pydefect, finite-size charge corrections, 14 runs: 1 to 3 s each on 4 vCPUs, summing to 28 s.", "Its runs, timed or not, include those on the perfect crystal, and any on an element, but not those behind its hull of competing phases."]}}